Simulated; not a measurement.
{"formula": "Tl2(SeH)Cl", "space_group": "P2_1/m", "property": "effective masses", "method": {"name": "r²SCAN+rVV10 without spin–orbit coupling or phonons, as the bare bands' conductivity masses, averaged over each edge's carriers at 300 K", "program": "The DFT code and BoltzTraP2 26.3.1", "known_error": "Without spin–orbit coupling, masses in compounds of Tl, Pb, Bi, Po or At can be far off, and in our tests on two lead chalcogenides were about four times the measured ones or more."}, "notes": ["A carrier's mass is the harmonic mean over directions.", "The distance to the next band is the least at one k-point, among the states within 0.1 eV of the edge.", "Spin–orbit coupling on its heavy atoms can change the masses markedly.", "Coordinates of k are in the reciprocal axes of the conventional cell.", "The remaining notes are on the crystal's structure and ground state.", "Without spin–orbit coupling, the gap in r²SCAN+rVV10 of a halide of Tl or Pb is typically about 10% too narrow.", "With spin–orbit coupling a gap in r²SCAN+rVV10 is usually too narrow, so it needn't be nearer the real one than the gap without."], "caution": "The crystal's structure or ground state is in some doubt; see the notes after the results.", "values": {"electron_mass_mₑ": 0.31, "electron_masses_by_direction_mₑ": {"at 16° from the normal to the bc plane": 0.28, "across that direction": 0.33}, "electron_density_of_states_mass_mₑ": 0.48, "effective_density_of_conduction_states_at_300_K_per_cm3": 8.3e+18, "conduction_bottom_at": "near k = (0.25, 0, −0.34)", "distance_to_the_next_conduction_band_eV": 0.63, "hole_mass_mₑ": 0.55, "hole_masses_by_direction_mₑ": {"along b": 0.33, "at 6° from the normal to the bc plane": 0.6, "at 6° from c": 1.5}, "hole_density_of_states_mass_mₑ": 1.0, "effective_density_of_valence_states_at_300_K_per_cm3": 2.5e+19, "valence_top_at": "near k = (0.5, 0.43, −0.5)", "distance_to_the_next_valence_band_eV": 0.08}, "structure": {"cell": {"a": 6.761, "b": 4.901, "c": 8.496, "beta": 113.43}, "sites": [["Tl", "2e", 0.1316, 0.25, 0.4352], ["Tl", "2e", 0.6888, 0.25, 0.9101], ["H", "2e", 0.6131, 0.25, 0.2036], ["Se", "2e", 0.5574, 0.25, 0.3547], ["Cl", "2e", 0.0729, 0.25, 0.8306]], "relaxed_in": "r²SCAN+rVV10", "starting_structure": "a calculated one from the Alexandria database"}, "ground_state": {"method": "r²SCAN+rVV10", "program": "dft", "energy_above_hull_meV_per_atom": 36, "magnetic_order": "none"}, "notes_on_the_results": {"notes": ["The remaining notes are on the crystal's structure and ground state.", "The crystal's relaxation moved far from the starting structure."]}, "run_times": {"this_property": ["r²SCAN+rVV10 single point with band energies, 5 runs (10 atoms, 36 k-points): from 8 s (bands at 64 k-points) to 33 s (bands at 320 k-points) on 16 vCPUs (Intel Xeon), summing to 78 s.", "r²SCAN+rVV10 single point with band energies (10 atoms, 36 k-points, bands at 2 k-points): 15 s on 4 vCPUs (Intel Xeon).", "BoltzTraP2, band interpolation and Boltzmann transport (10 atoms, 4 bands, 565 irreducible k-points): 5 s on 4 vCPUs (Intel Xeon).", "Together these used 22 vCPU-minutes."]}}